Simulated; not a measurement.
{"property": "formation energy and charge levels of a defect in a 2D semiconductor or insulator", "host": "monolayer MoTe₂ (2H)", "formula": "MoTe2", "defect": "Be on a site of Te", "symbol": "Be_Te", "series": ["Atoms on a site of Te, in monolayer MoTe₂, with what is put in changing", "Monolayers with Be on the site of an anion, with the host changing"], "method": "Plane-wave PAW DFT in our DFT code, on a free-standing monolayer that repeats only in its plane, with no symmetry and no vibrations. r²SCAN+rVV10 made 80 rough relaxations in a cell of 36 sites at one k-point, from different sites, remade bonds, random moves and net spins, and from the lowest neutral shapes among 120 relaxations in a learned potential. The search had no starts from the learned potential PET-MAD. In 3,051 other cases its starts gave a neutral form over 0.1 eV (4% of a typical gap) below the other first starts' in 1.0%, and such a form of another defect in 2.4%. That test covered only neutral states. r²SCAN+rVV10 relaxed the lowest few at each charge in the main cell of 108 sites at Γ, and HSE06, which has no dispersion here, relaxed the lowest few of those, and each charge's shape at the next. r²SCAN+rVV10 also tried HSE06's lowest. rev-vdW-DF2 relaxed only r²SCAN+rVV10's lowest, or failing that HSE06's. Each of these three functionals has its own lattice, which is held. Forces were brought under 0.025 eV/Å. The charges from −2 to +2 were tried. The screened hybrid is a single point on HSE06's structure. It is r²SCAN with a share of exact exchange that follows the sheet's calculated screening, from 5% at short range to 100% at long range. Spin–orbit coupling is only in the values that name it, which are single points with any moment along the normal. Each listed charge's lowest state in the main cell was tested by our DFT code's search for lower electronic states. A charged cell is corrected to a lone defect by our own form of the dielectric-slab correction (after Komsa and others, Phys. Rev. X 4, 031044), with r²SCAN+rVV10's static polarisabilities and the far atoms' potentials.", "lab_check_and_known_error": "This kind missed its lab check for levels, sites and ionisation energies, and passed it for the type of doping. The levels were measured by tunnelling in Mo and W dichalcogenides on substrates, while these sheets are free, and are themselves uncertain by 0.1 to 0.35 eV. With spin–orbit shifts added, HSE06's one-electron levels missed 21 measured depths by 0.30 eV on average (14% of the gap, against a mark of 10%), mostly by being shallower, and ordered 87% of clearly different pairs rightly. Its charge transition levels missed 12 by 0.29 eV (15%), the screened hybrid's by 0.27 (14%), and both ordered only 55% rightly. HSE06 had the measured type of doping in 24 of 26 cases, and the site, shape or spin in 10 of 14, some of them measured on thicker crystals, and two hosts' ionisation energies missed by 3% on average. Before doubtful measurements were set aside those were 25 of 29, 10 of 15 and, for three hosts, 6%. No formation energy was checked against a measurement. In r²SCAN+rVV10, and mostly in Mo and W dichalcogenides, a cell about twice as large moved formation energies and levels by 0.02 eV on average (under 1% of the mean energy or gap), though a shallow carrier's can move by 0.2. In that functional VASP repeated 49 formation energies to 0.02 eV on average (0.7% of their mean size), and 99 levels to under 0.01 eV (0.3% of the gap). In 59 cases from across this kind, a search with three times the starts found an HSE06 state that was over 0.1 eV lower (4% of a typical gap) at 10 of 195 charges, by up to 0.85 eV, though at none in a Mo or W dichalcogenide.", "definitions": "A defect counts as named while its guests stay near their sites and no other atom leaves its own by most of a bond. Other defects of the same atoms, such as swaps, weren't searched in full. Charge transition levels are thermodynamic, between the lowest shapes and spins found at each charge, and include the weakly screened energy of charging a sheet in vacuum. Of the band gaps, only the screened hybrid's and G₀W₀'s have that energy too, so a level just beyond another method's edge (a negative depth) can be inside a free sheet's gap. The screened hybrid's depths can be a few tenths of an eV too large, as its gap is mostly wider than G₀W₀'s and lacks spin–orbit coupling. A substrate or a dielectric would narrow the gap, and make donors and acceptors shallower. A carrier spreads over the cell if its mean weight on the outer half of the atoms is over 60% of that on all. A charge that is only such a carrier isn't counted, and a method that doesn't hold a charge has no value for its levels. A defect that is positive at mid-gap acts as a donor, and one that is negative as an acceptor, while a neutral one may still be a deep trap. There two charges are given where a level lies within 0.1 eV, and a neutral defect's spread carrier counts as given up. The screening length is 2π times the in-plane polarisability. One-electron levels are Kohn–Sham eigenvalues above that method's valence band, aligned by the far atoms with no charge correction. They're among the ten bands on either side of the last filled one, less those that spread over the cell. Without spin or spin–orbit coupling each holds two electrons. HSE06's solid reservoirs have r²SCAN+rVV10's cells, which are scaled to its own minimum unless they hold layers, chains or molecules. In a limit that is rich in one of the host's elements, the monolayer sets the other's, and no further compound is considered. A method in which the monolayer is unstable against its elements has no such limits. Heights count from the bent sheet, and nearest atoms are in Å from the defect's middle, with z along the normal. Moments are Hirshfeld's. A small v is a vacancy.", "notes": ["In HSE06 the charge +1 is stable over less than 0.15 eV, which is within the method's error.", "In the screened hybrid the charge -2 is stable over less than 0.15 eV, which is within the method's error."], "host_values": {"lattice_constants_Å": {"HSE06": [3.512], "r²SCAN+rVV10": [3.54], "rev-vdW-DF2": [3.538]}, "bonds_in_HSE06_Å": {"Mo–Te": [2.7]}, "band_gap_eV": {"HSE06": 1.57, "screened hybrid": 1.9, "r²SCAN+rVV10": 1.17, "rev-vdW-DF2": 1.11, "r²SCAN+rVV10 with spin–orbit coupling": 1.04, "G₀W₀ from r²SCAN, on HSE06's structure": 1.67}, "valence_band_from_the_vacuum_eV": {"HSE06": -5.22, "screened hybrid": -5.4, "r²SCAN+rVV10": -5.08, "rev-vdW-DF2": -5.08, "r²SCAN+rVV10 with spin–orbit coupling": -4.95}, "static_screening_length_in_r²SCAN+rVV10_Å": 67.6, "carriers_trapped_by_the_perfect_sheet": {"about": "In the same cells and methods, the sheet with no defect was searched for a pair of holes or of electrons that traps itself, from joined atoms and broken bonds, and in HSE06 for a single carrier, from a few distortions. A positive depth means that they are lower trapped than in the band, and a negative one that the state is metastable. No barrier to trapping was calculated, and none of this was checked against a measurement.", "states": [{"carriers": "an electron", "structure_in_HSE06": "No bond is made or broken. The largest moment is 0.78 μB, on Mo.", "transition": "(0/-1)", "below_the_conduction_band_eV": {"HSE06": -0.06, "screened hybrid": 0.02}}, {"carriers": "two electrons", "structure_in_HSE06": "No bond is made or broken. The largest moment is 0.80 μB, on Mo.", "transition": "(0/-2)", "below_the_conduction_band_eV": {"HSE06": -0.33, "screened hybrid": -0.24}}]}, "formation_energy_eV_per_formula_unit": {"HSE06": -1.0, "r²SCAN+rVV10": -0.66, "rev-vdW-DF2": -0.53}}, "formation_energy_when_neutral_eV": {"from hcp Be and solid Te (P3_121)": {"HSE06": 2.99, "r²SCAN+rVV10": 3.05, "rev-vdW-DF2": 2.96}, "on the two limits": "They are lower bounds, since a guest's own compounds with the host's elements may form first, which can raise them by several eV.", "Mo-rich, with Be from hcp Be": {"HSE06": 2.49, "r²SCAN+rVV10": 2.72, "rev-vdW-DF2": 2.69}, "Te-rich, with Be from hcp Be": {"HSE06": 2.99, "r²SCAN+rVV10": 3.05, "rev-vdW-DF2": 2.96}}, "charge_with_the_Fermi_level_at_mid_gap": {"HSE06": "0 or -1", "screened hybrid": "0 or -1", "r²SCAN+rVV10": "0 or -1", "rev-vdW-DF2": "0 or -1"}, "charges_stable_within_the_gap": {"HSE06": [1, 0, -1], "screened hybrid": [1, 0, -1, -2]}, "charge_transition_levels": [{"transition": "(+2/+1)", "from_the_vacuum_eV": {"HSE06": -5.59, "screened hybrid": -5.55, "r²SCAN+rVV10": -5.57, "rev-vdW-DF2": -5.52, "r²SCAN+rVV10 with spin–orbit coupling": -5.55}, "above_the_valence_band_eV": {"HSE06": -0.38, "screened hybrid": -0.15, "r²SCAN+rVV10": -0.5, "rev-vdW-DF2": -0.44, "r²SCAN+rVV10 with spin–orbit coupling": -0.6}, "below_the_conduction_band_eV": {"HSE06": 1.94, "screened hybrid": 2.06, "r²SCAN+rVV10": 1.67, "rev-vdW-DF2": 1.55, "r²SCAN+rVV10 with spin–orbit coupling": 1.64}}, {"transition": "(+1/0)", "from_the_vacuum_eV": {"HSE06": -5.13, "screened hybrid": -5.09, "r²SCAN+rVV10": -5.14, "rev-vdW-DF2": -5.15, "r²SCAN+rVV10 with spin–orbit coupling": -5.13}, "above_the_valence_band_eV": {"HSE06": 0.09, "screened hybrid": 0.31, "r²SCAN+rVV10": -0.07, "rev-vdW-DF2": -0.07, "r²SCAN+rVV10 with spin–orbit coupling": -0.19}, "below_the_conduction_band_eV": {"HSE06": 1.48, "screened hybrid": 1.6, "r²SCAN+rVV10": 1.24, "rev-vdW-DF2": 1.18, "r²SCAN+rVV10 with spin–orbit coupling": 1.23}}, {"transition": "(0/-1)", "from_the_vacuum_eV": {"HSE06": -4.44, "screened hybrid": -4.39, "r²SCAN+rVV10": -4.45, "rev-vdW-DF2": -4.5, "r²SCAN+rVV10 with spin–orbit coupling": -4.43}, "above_the_valence_band_eV": {"HSE06": 0.78, "screened hybrid": 1.01, "r²SCAN+rVV10": 0.62, "rev-vdW-DF2": 0.58, "r²SCAN+rVV10 with spin–orbit coupling": 0.51}, "below_the_conduction_band_eV": {"HSE06": 0.79, "screened hybrid": 0.89, "r²SCAN+rVV10": 0.55, "rev-vdW-DF2": 0.53, "r²SCAN+rVV10 with spin–orbit coupling": 0.52}}, {"transition": "(-1/-2)", "from_the_vacuum_eV": {"HSE06": -3.64, "screened hybrid": -3.61, "r²SCAN+rVV10": -3.66, "rev-vdW-DF2": -3.72, "r²SCAN+rVV10 with spin–orbit coupling": -3.64}, "above_the_valence_band_eV": {"HSE06": 1.57, "screened hybrid": 1.79, "r²SCAN+rVV10": 1.42, "rev-vdW-DF2": 1.36, "r²SCAN+rVV10 with spin–orbit coupling": 1.3}, "below_the_conduction_band_eV": {"HSE06": 0.0, "screened hybrid": 0.11, "r²SCAN+rVV10": -0.24, "rev-vdW-DF2": -0.26, "r²SCAN+rVV10 with spin–orbit coupling": -0.26}, "notes_on_the_results": {"caution": ["In HSE06 and the screened hybrid the perfect sheet's own level for trapped electrons is deeper than this one or within 0.2 eV of it, so in this step the defect holds them little better, if at all."]}}], "agreement_of_the_methods": "HSE06, r²SCAN+rVV10 and rev-vdW-DF2 agree on the sign of the formation energy from the elements, and span 0.09 eV, or 3% of the largest. HSE06, screened hybrid, r²SCAN+rVV10 and rev-vdW-DF2 agree on its charge at mid-gap, though a level lies close to there. From the vacuum, the 4 functionals' (+2/+1) levels span 0.07 eV, or 4% of HSE06's gap. From the vacuum, the 4 functionals' (+1/0) levels span 0.06 eV, or 4% of HSE06's gap. From the vacuum, the 4 functionals' (0/-1) levels span 0.11 eV, or 7% of HSE06's gap. From the vacuum, the 4 functionals' (-1/-2) levels span 0.11 eV, or 7% of HSE06's gap.", "states": [{"charge": 2, "method": "HSE06", "net_spin_μB": 0, "structure": "One Be lies 1.44 Å from the sheet's middle plane, in a hollow, with 3 Mo at 2.33 (×2) and 2.79 Å and 2 Te at 2.37 Å. A site of Te is empty, and around it Mo–Mo is 3.38 Å, against 3.51 Å in the perfect sheet.", "Bader_charges_e": ["Be +1.19"], "one_electron_levels_in_the_gap_eV": {"HSE06": ["0.82: empty, 67% on Mo, 29% on Te, 5% on Be", "0.95: empty, 68% on Mo, 30% on Te", "1.45: empty, 72% on Mo, 22% on Te, 6% on Be"], "r²SCAN+rVV10 with spin–orbit coupling": ["0.35 (×2): empty", "0.44 (×2): empty"]}, "charge_correction_eV": 2.56, "nearest_atoms": ["Be -0.67 -0.39 1.42", "Mo 0.65 -1.58 -0.09", "Mo -1.04 1.35 -0.09", "Te -1.04 -2.68 1.88", "Te -2.84 0.44 1.88", "Mo 2.34 1.35 -0.09", "Mo -2.77 -1.60 0.04", "Te 4.07 0.39 1.75", "Te 2.37 3.33 1.75", "Te -1.05 3.36 1.73", "Te 2.38 -2.59 1.73", "Te 0.65 0.38 -1.93", "Te -1.09 -2.66 -1.81", "Te -2.85 0.39 -1.81"]}, {"charge": 1, "method": "HSE06", "net_spin_μB": 1, "structure": "One Be lies 0.42 Å inwards and 1.31 Å sideways from a site of Te, with 3 Mo at 2.33 (×2) and 2.97 Å and 2 Te at 2.46 Å. From it, that site's other neighbours are 1 Mo at 3.47 Å.", "largest_moments_μB": ["Mo 0.61", "Mo 0.61", "Mo -0.23", "Mo -0.17"], "Bader_charges_e": ["Be +1.19"], "one_electron_levels_in_the_gap_eV": {"HSE06": ["1.14: up, empty, 70% on Mo, 27% on Te", "1.14 (×2): down, empty, 65% on Mo, 29% on Te, 6% on Be"], "r²SCAN+rVV10 with spin–orbit coupling": ["0.62 (×2): empty", "0.65: empty"]}, "charge_correction_eV": 0.65, "nearest_atoms": ["Be -0.57 -0.33 1.31", "Mo 0.59 -1.72 -0.16", "Mo -1.19 1.37 -0.16", "Te -1.12 -2.68 1.82", "Te -2.88 0.37 1.82", "Mo 2.18 1.26 -0.07", "Mo -2.87 -1.66 -0.01", "Te 3.95 0.31 1.74", "Te 2.24 3.27 1.74", "Te -1.17 3.32 1.71", "Te 2.29 -2.67 1.71", "Te 0.53 0.31 -1.94", "Te -1.20 -2.74 -1.87", "Te -2.97 0.33 -1.87"]}, {"charge": 0, "method": "HSE06", "net_spin_μB": 2, "structure": "One Be lies 0.55 Å inwards from a site of Te, with 3 Mo at 2.39 Å.", "largest_moments_μB": ["Mo 0.56", "Mo 0.56", "Mo 0.56", "Be 0.18", "Mo -0.05", "Mo -0.05", "Mo -0.05"], "Bader_charges_e": ["Be +1.09"], "one_electron_levels_in_the_gap_eV": {"HSE06": ["0.90 (×2): down, empty, 57% on Mo, 28% on Te, 15% on Be"], "r²SCAN+rVV10 with spin–orbit coupling": ["0.41: empty", "0.45: empty"]}, "nearest_atoms": ["Be 0.00 0.00 1.16", "Mo 0.00 -2.00 -0.14", "Mo 1.73 1.01 -0.14", "Mo -1.74 1.01 -0.14", "Te 0.00 0.01 -1.93", "Te -1.71 -2.95 1.72", "Te 1.71 -2.95 1.72", "Te 3.42 0.01 1.72", "Te 1.71 2.97 1.73", "Te -3.42 0.01 1.73", "Te -1.71 2.97 1.73"], "next_states_found": [{"higher_by_eV": {"HSE06": 0.05}, "net_spin_μB": 0, "structure": "One Be lies 0.65 Å inwards and 0.22 Å sideways from a site of Te, with 3 Mo at 2.25 and 2.42 (×2) Å."}, {"higher_by_eV": {"HSE06": 0.09}, "net_spin_μB": 0, "structure": "One Be lies 0.82 Å inwards and 0.63 Å sideways from a site of Te, with 3 Mo at 2.28 (×2) and 2.71 Å and 1 Te at 2.77 Å."}]}, {"charge": -1, "method": "HSE06", "net_spin_μB": 1, "structure": "One Be lies 0.74 Å inwards and 0.19 Å sideways from a site of Te, with 3 Mo at 2.31 (×2) and 2.47 Å.", "largest_moments_μB": ["Mo 0.83", "Mo -0.10", "Mo 0.10", "Mo -0.10", "Mo 0.07", "Be 0.06", "Mo 0.05"], "Bader_charges_e": ["Be +1.20"], "one_electron_levels_in_the_gap_eV": {"HSE06": ["0.09 (×2): up, filled, 69% on Mo, 26% on Te", "0.17: down, filled, 62% on Mo, 28% on Te, 11% on Be", "1.19: down, empty, 61% on Mo, 26% on Te, 13% on Be"], "r²SCAN+rVV10 with spin–orbit coupling": ["0.00: filled", "0.12 (×2): filled", "0.70: empty"]}, "charge_correction_eV": 0.64, "nearest_atoms": ["Be 0.00 0.00 0.97", "Mo 0.23 -2.00 -0.16", "Mo -1.62 1.20 -0.15", "Mo 1.91 1.11 -0.13", "Te 0.16 0.09 -1.87", "Te -1.51 -2.86 1.71", "Te -3.24 0.13 1.71", "Te 3.57 0.07 1.71", "Te 1.85 3.07 1.72", "Te 1.90 -2.89 1.74", "Te -1.56 3.10 1.74", "Mo -3.29 -1.90 -0.07"]}, {"charge": -2, "method": "HSE06", "net_spin_μB": 0, "structure": "One Be lies 0.81 Å inwards from a site of Te, with 3 Mo at 2.35 Å and 1 Te at 2.75 Å.", "Bader_charges_e": ["Be +1.27"], "one_electron_levels_in_the_gap_eV": {"HSE06": ["0.39 (×2): filled, 63% on Mo, 27% on Te, 11% on Be"], "r²SCAN+rVV10 with spin–orbit coupling": ["0.32 (×2): filled", "0.39 (×2): filled"]}, "charge_correction_eV": 2.6, "nearest_atoms": ["Be 0.00 0.00 0.88", "Mo 1.81 1.05 -0.17", "Mo 0.00 -2.09 -0.17", "Mo -1.81 1.05 -0.17", "Te 0.00 0.00 -1.87", "Te 3.41 0.00 1.71", "Te 1.70 2.96 1.71", "Te -1.70 2.96 1.71", "Te 1.71 -2.95 1.71", "Te -1.71 -2.95 1.71", "Te -3.41 0.00 1.71", "Mo 3.51 -2.02 -0.08", "Mo 0.00 4.05 -0.08", "Mo -3.51 -2.02 -0.08"]}], "lowest_neutral_shapes_of_the_search": [{"method": "r²SCAN+rVV10, roughly, in the small cell", "above_the_lowest_eV": 0.0, "net_spin_μB": 0, "structure": "One Be lies 0.83 Å inwards and 0.55 Å sideways from a site of Te, with 3 Mo at 2.29 (×2) and 2.70 Å and 1 Te at 2.73 Å."}, {"method": "r²SCAN+rVV10, roughly, in the small cell", "above_the_lowest_eV": 0.01, "net_spin_μB": 0, "structure": "One Be lies 0.77 Å inwards and 0.36 Å sideways from a site of Te, with 3 Mo at 2.26, 2.34 and 2.56 Å and 1 Te at 2.80 Å."}, {"method": "r²SCAN+rVV10, roughly, in the small cell", "above_the_lowest_eV": 0.02, "net_spin_μB": 2, "structure": "One Be lies 0.67 Å inwards from a site of Te, with 3 Mo at 2.38 Å."}, {"method": "r²SCAN+rVV10, roughly, in the small cell", "above_the_lowest_eV": 1.26, "net_spin_μB": 0, "structure": "One Te lies 1.57 Å inwards and 0.41 Å sideways from a site of Te, with 1 Be at 2.40 Å and 3 Mo at 2.63 (×2) and 3.09 Å. One Mo lies in the sheet's middle plane, in a hollow, with 2 Mo at 2.65 Å and 7 Te at 2.70 (×4), 2.99 (×2) and 3.09 Å. One Be lies 1.15 Å from the sheet's middle plane, in a hollow, with 3 Mo at 2.39 (×2) and 2.67 Å and 3 Te at 2.40 and 2.50 (×2) Å. A site of Te is empty, and around it Mo–Mo is 4.12 Å, against 3.54 Å in the perfect sheet. A site of Mo is empty, and around it Te–Te is 3.66 (×2), 3.80 and 3.87 Å, against 3.54 and 3.59 Å in the perfect sheet. Of the host's atoms, these have drawn together: Mo–Mo from 3.54 to 3.18 Å (×2)."}], "run_times": ["r²SCAN+rVV10 single point in our DFT code (36 atoms): 14 s on 4 vCPUs (AMD EPYC).", "r²SCAN+rVV10 rough relaxations of the search, up to eight in turn, in our DFT code, 19 runs (36 atoms): 55 to 1,169 s each on 4 vCPUs (AMD EPYC 9755).", "relaxations with a learned potential, and not DFT (36 atoms): 7 s on one shared H100.", "r²SCAN+rVV10 single point in our DFT code, 7 runs (108 atoms): 43 to 318 s each on 16 vCPUs (AMD EPYC, AMD EPYC 9755).", "r²SCAN+rVV10 relaxation in our DFT code, 9 runs (108 atoms): 157 to 735 s each on 16 vCPUs (AMD EPYC 9755, Intel Xeon 6975P-C).", "HSE06 single point in our DFT code (108 atoms): 14 s on one H100.", "HSE06 relaxation in our DFT code, 16 runs (108 atoms): 14 to 41 s each on one H100.", "HSE06 search for a lower electronic state in our DFT code, 7 runs (108 atoms): 52 to 99 s each on one H100.", "r²SCAN+rVV10 search for a lower electronic state in our DFT code, 7 runs (108 atoms): 725 to 1,973 s each on 16 vCPUs (AMD EPYC 9755, Intel Xeon 6975P-C).", "screened hybrid single point in our DFT code (108 atoms): 31 s on one H200.", "screened hybrid single point with a search for a lower electronic state in our DFT code, 5 runs (108 atoms): 55 to 151 s each on one H100.", "rev-vdW-DF2 single point in our DFT code (108 atoms): 26 s on 16 vCPUs (AMD EPYC).", "rev-vdW-DF2 relaxation with a search for a lower electronic state in our DFT code, 5 runs (108 atoms): 143 to 616 s each on 16 vCPUs (AMD EPYC 9755, Intel Xeon 6975P-C).", "r²SCAN+rVV10 spin–orbit single point in our DFT code (108 atoms): 15 s on one H200.", "r²SCAN+rVV10 spin–orbit single point with a search for a lower electronic state in our DFT code, 5 runs (108 atoms): 23 to 65 s each on one H100."]}